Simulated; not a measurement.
{"formula": "ZnTiN2", "space_group": "P3m1", "property": "surface energy and band edges", "of": {"face": "(1 1 -2 0)", "termination": "ZnTiN2, with ZnTiN2 at 1.53 Å beneath it as cut"}, "method": {"name": "r²SCAN on a slab, with HSE06 for the band edges that are marked so", "program": "dft", "known_error": "In our tests on ten faces, ionisation energies were on average 0.4 eV off in HSE06 and 0.8 in r²SCAN, and up to 1.1 and 1.7 too low (MgO), and seven faces' affinities 0.3 and 0.4 eV off on average, and up to 0.9 and 1.2; the surface energy is untested."}, "notes": ["The cut breaks 14.5 Ti–N (2.00 to 2.18 Å) and 7.2 Zn–N (2.07 Å) bonds per nm², for the two new faces together.", "The slab is bare and stoichiometric. A learned potential (PET-OMat) chose its cut and starting positions, from which r²SCAN relaxed it, with its middle held. A reconstruction may have been missed.", "The remaining notes are on the crystal's structure and ground state.", "The gap in r²SCAN is typically 20 to 30% too narrow, by our tests."], "caution": "Some of these results are doubtful; see the notes after them.", "values": {"surface_energy_J_per_m2": 1.52, "ionisation_energy_eV": 4.52, "electron_affinity_eV": 3.17, "ionisation_energy_hse06_eV": 4.84, "electron_affinity_hse06_eV": 2.68, "gap_at_face_eV": 1.35, "tensile_surface_stress_averaged_over_directions_N_per_m": 0.8, "outer_atoms_move_out_from_slab_middle_A": {"Zn": 0.1, "Ti": -0.26, "N": 0.0}}, "structure": {"cell": {"a": 3.065, "c": 5.201}, "sites": [["Zn", "1a", 0, 0, 0], ["Ti", "1b", "1/3", "2/3", 0.4513], ["N", "1a", 0, 0, 0.6289], ["N", "1c", "2/3", "1/3", 0.205]], "relaxed_in": "r²SCAN", "starting_structure": "a calculated one from the Alexandria database", "slab": {"atoms": 44, "thickness_A": 16.9, "surface_cell": {"a": 5.2, "b": 5.31, "gamma": 90.0}}}, "ground_state": {"method": "r²SCAN", "program": "dft", "energy_above_hull_meV_per_atom": 44, "magnetic_order": "none"}, "notes_on_the_results": {"notes": ["The surface stress isn't converged with thickness: a thinner slab gives 1.3 N/m.", "The remaining notes are on the crystal's structure and ground state.", "The crystal lies 44 meV per atom above another structure of this formula, one from the Materials Project in space group Pna2_1."]}, "run_times": {"this_property": ["The learned potential PET-OMat, first guess at the structure, which DFT may not use (4 atoms): 14 s on 4 vCPUs (AMD EPYC).", "The learned potential PET-OMat, screening and relaxations of candidate slabs, 5 runs (at most 128 atoms): from 45 s (1 face) to 3.5 min (12 faces) on 16 vCPUs (AMD EPYC), summing to 9.1 min.", "r²SCAN single point, 8 runs (cell with vacuum): from 15 s (48 atoms, 14 k-points) to 1.7 min (40 atoms, 162 k-points) on 16 vCPUs, summing to 6.0 min.", "r²SCAN single point, 10 runs: from 5 s (4 atoms, 256 k-points) to 2.1 min (4 atoms, 4,950 k-points) on 4 vCPUs (Intel Xeon), summing to 6.7 min.", "r²SCAN relaxation in a fixed cell, 2 runs (16 k-points, cell with vacuum): 21 s (28 atoms, 7 steps) and 50 s (44 atoms, 9 steps) on 16 vCPUs (Intel Xeon).", "r²SCAN single point with band energies (44 atoms, 16 k-points, bands at 38 k-points, cell with vacuum): 58 s on 16 vCPUs (Intel Xeon).", "r²SCAN single point with band energies, 2 runs (4 atoms, bands at 1 k-point): 5 s (196 k-points) and 6 s (375 k-points) on 4 vCPUs (Intel Xeon).", "HSE06 single point with band energies (4 atoms, 375 k-points, bands at 2 k-points): 11 s on 16 vCPUs (AMD EPYC).", "HSE06 single point (28 atoms, 9 k-points, cell with vacuum): 38 s on 16 vCPUs (Intel Xeon).", "Together these used 5.3 vCPU-hours.", "These runs were for 5 cuts of its faces together."]}}